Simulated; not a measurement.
{"formula": "MnScInBr6", "space_group": "P312", "property": "electric field gradients and quadrupole couplings", "method": {"name": "r²SCAN+U+rVV10 (U = 1.7 eV on Mn)", "program": "dft", "known_error": "In our tests on 74 crystals, none a known magnet or with a U, 83 quadrupole couplings lay typically 10% from the measured ones, but small ones can be far off, and in four salts with nearly degenerate d orbitals Fe's Mössbauer splittings were mostly 1.6 to 3 times too large."}, "notes": ["The gradients are for atoms at rest. Vzz is the tensor's principal value of largest size. A coupling is the size of eQVzz/h, for the isotope's tabulated quadrupole moment Q (Stone, IAEA, INDC(NDS)-0833, 2021).", "Spin–orbit coupling is left out, which can move the gradients at and beside In. In our tests it moved some heavy elements' by next to nothing, and Bi's in Bi₂Se₃ by over half.", "The gradients are those of the magnetic state, whose order, uneven filling of the orbitals or slight distortion can give a site a gradient or an asymmetry that the structure's symmetry forbids. Where it makes a site's atoms differ, the largest is given. An NQR line leaves out the hyperfine field of that order, which would split it.", "The remaining notes are on the crystal's structure and ground state.", "In our tests on five chlorides and bromides, the gap in r²SCAN with a U was up to 1.5 eV too narrow.", "r²SCAN+U+rVV10 can choose the wrong magnetic order, or give one to a crystal that really has none."], "structure": {"cell": {"a": 6.907, "c": 6.94}, "sites": [["Mn", "1a", 0, 0, 0], ["Sc", "1c", "1/3", "2/3", 0], ["In", "1f", "2/3", "1/3", 0.5], ["Br", "6l", 0.0411, 0.3371, 0.2225]], "relaxed_in": "r²SCAN+U+rVV10 (U = 1.7 eV on Mn)", "starting_structure": "a calculated one from the Alexandria database"}, "values": {"sites": {"Mn": {"Vzz_1e21_V_per_m2": -0.1, "asymmetry": 0.0, "isotope": "55Mn", "quadrupole_coupling_size_MHz": 0.797, "highest_NQR_line_MHz": 0.239}, "Sc": {"Vzz_1e21_V_per_m2": -0.144, "asymmetry": 0.0, "isotope": "45Sc", "quadrupole_coupling_size_MHz": 0.764, "highest_NQR_line_MHz": 0.164}, "In": {"Vzz_1e21_V_per_m2": -1.12, "asymmetry": 0.0, "isotope": "115In", "quadrupole_coupling_size_MHz": 20.9, "highest_NQR_line_MHz": 3.48}, "Br": {"Vzz_1e21_V_per_m2": -13.3, "asymmetry": 0.17, "Vzz_axis": "at 85° to its shortest bond (to Sc)", "isotope": "79Br", "quadrupole_coupling_size_MHz": 99.1, "highest_NQR_line_MHz": 49.8}}}, "ground_state": {"method": "r²SCAN+U+rVV10", "program": "dft", "energy_above_hull_meV_per_atom": 32, "magnetic_order": "antiferromagnetic"}, "notes_on_the_results": {"notes": ["By Löwdin's projections, Br's p orbital along the axis of Vzz holds 1.90 electrons, and the two across it 1.78 each on average. These counts move charge from anions to cations, so they compare only between sites with like neighbours, and to about 0.03 electron. In our tests an imbalance of under 0.2 electron followed the gradient poorly."]}, "run_times": {"this_property": ["r²SCAN+U+rVV10 single point with electric field gradients (18 atoms, 75 k-points, spin-polarised): 34 s on 16 vCPUs (Intel Xeon).", "r²SCAN+U+rVV10 single point (18 atoms, 75 k-points, spin-polarised): 28 s on 16 vCPUs (Intel Xeon).", "Together these used 17 vCPU-minutes."]}}